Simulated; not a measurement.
{"formula": "La2InAlO6", "space_group": "P2_1/c", "property": "dielectric response", "method": {"name": "r²SCAN perturbation theory, at 0 K", "program": "dft", "known_error": "In our tests against measurements, in r²SCAN, electronic permittivities of main-group and closed-shell compounds were typically 4% too high (65 crystals), and static ones from 20 to 40 were 16% off (20, mostly measured at room temperature)."}, "notes": ["The indices and the reflectance, at normal incidence, hold well below the gap and above the vibrations, and the polarisability is by Clausius and Mossotti's relation. A single permittivity is a mean over directions, and the single index and the reflectance follow from the mean electronic permittivity. The principal indices are listed lowest first, and the birefringence is their spread.", "Tensors have x along a and y in the plane of a and b, and a Born tensor is that of the atom at its site's listed position, with a row for each direction of the field. An element's sites are numbered in the structure's order.", "The listed frequencies are harmonic, at Γ and transverse, with each degenerate set given once. Stability away from Γ wasn't calculated.", "The remaining notes are on the crystal's structure and ground state.", "The gap in r²SCAN is typically 20 to 30% too narrow, by our tests."], "values": {"static_permittivity": 23.2, "electronic_permittivity": 4.38, "ionic_permittivity": 18.9, "refractive_index": 2.09, "principal_refractive_indices": [2.078, 2.09, 2.112], "birefringence": 0.034, "reflectance_below_the_gap": 0.125, "electronic_polarisability_Å3_per_formula_unit": 15.8, "static_permittivity_tensor": [[22.8, 0, 0], [0, 24.7, 0], [0, 0, 22.3]], "electronic_permittivity_tensor": [[4.46, 0, 0.02], [0, 4.37, 0], [0.02, 0, 4.32]], "born_charges_e": [{"site": "La", "mean": 4.23, "tensor": [[4.45, -0.27, 0.06], [-0.08, 4.2, 0.02], [-0.06, -0.04, 4.03]]}, {"site": "In", "mean": 3.18, "tensor": [[3.21, 0.03, -0.1], [-0.18, 3.13, 0.11], [0.25, 0, 3.21]]}, {"site": "Al", "mean": 3.2, "tensor": [[3.2, -0.06, -0.01], [-0.1, 3.18, -0.1], [-0.11, -0.03, 3.23]]}, {"site": "O1", "mean": -2.49, "tensor": [[-2.67, -0.28, -0.06], [-0.21, -2.27, 0.02], [-0.07, 0, -2.52]]}, {"site": "O2", "mean": -2.47, "tensor": [[-2.53, 0.03, 0], [0.04, -2.52, 0.09], [0.01, 0.13, -2.36]]}, {"site": "O3", "mean": -2.47, "tensor": [[-2.45, -0.03, 0.05], [-0.03, -2.57, 0.11], [0.04, 0.16, -2.38]]}], "infrared_active_frequencies_cm-1": [89, 107, 113, 150, 156, 160, 167, 171, 177, 239, 243, 245, 251, 258, 259, 316, 316, 323, 334, 360, 401, 417, 425, 430, 462, 470, 542, 560, 562, 567, 572, 584, 598], "permittivity_that_each_adds": [0.04, 0.05, 0.4, 2.46, 2.81, 2.11, 0.73, 0.22, 0.39, 0.85, 2.24, 2.21, 0.04, 0.17, 0.9, 0.0, 0.33, 0.03, 0.37, 0.02, 0.09, 0.71, 0.55, 0.72, 0.06, 0.04, 0.01, 0.06, 0.01, 0.07, 0.1, 0.02, 0.08], "other_optical_frequencies_cm-1": [88, 106, 130, 136, 143, 150, 166, 185, 187, 244, 307, 307, 343, 369, 414, 421, 424, 440, 444, 455, 505, 605, 668, 685], "highest_polar_longitudinal_frequency_cm-1": 671}, "structure": {"cell": {"a": 5.592, "b": 5.634, "c": 9.676, "beta": 124.88}, "sites": [["La", "4e", 0.2594, 0.0341, 0.7505], ["In", "2a", 0, 0, 0], ["Al", "2d", 0.5, 0, 0.5], ["O", "4e", 0.1815, 0.0205, 0.2649], ["O", "4e", 0.2727, 0.7001, 0.0436], ["O", "4e", 0.3483, 0.2266, 0.0463]], "relaxed_in": "r²SCAN", "starting_structure": "a calculated one from the Alexandria database"}, "ground_state": {"method": "r²SCAN", "program": "dft", "energy_above_hull_meV_per_atom": 37, "magnetic_order": "none"}, "notes_on_the_results": {"notes": ["Of the 18.9 that the ions add to the mean permittivity, 2.81 comes from the vibration at 156 cm⁻¹ (kinetic energy 43% La, 28% In and 26% O), 2.46 from that at 150 cm⁻¹ (40% In, 35% La and 21% O) and 2.24 from that at 243 cm⁻¹ (57% O and 41% In). The lowest vibration that adds 0.1 or more is at 113 cm⁻¹ (66% La and 29% In), and adds 0.40. The polar vibrations' mean frequency, weighted by what each adds and taken over inverse squares, is 191 cm⁻¹.", "The lowest optical vibration's kinetic energy is 88% La and 12% O, and the highest one's 100% O.", "The structure's symmetry forbids piezoelectricity."]}, "run_times": {"this_property": ["r²SCAN DFPT Γ-point phonons, permittivity and Born charges with their ground state (20 atoms, 36 k-points, further k-points of its own for the field's response): 27 s on 16 vCPUs (AMD EPYC)."]}}